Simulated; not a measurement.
{"series": "Knocking Zr, kicked with all its shared ligands, off monoclinic ZrO₂, along the normal", "what_changes": "the face and its ending, and with them the slab", "about": "These values are gathered from the members' own records, and the series may have further members that aren't given here. A pair of members is compared in the methods that have both. The methods disagree on it if two put it in opposite orders, each by more than any stated margin, and it's otherwise too close to tell if one is within that margin. Signs are counted likewise. A percentage is null where the mean size is within the margin. Agreement between methods doesn't show that they're right.", "quantities": [{"quantity": "the least kick that takes it off, in eV", "methods_and_checks": ["Molecular dynamics in r²SCAN in VASP, on few k-points, with each threshold found to within 3%. Where surfaces are compared, each has one site, chosen for its few bonds to the host, and beside a foreign atom if any is. It needn't be the easiest site. A group's atoms all get the same velocity, and the threshold for a recoil of just one of them could be quite different. A sample was searched again in other functionals. Three thresholds in r²SCAN were checked against electron-beam damage. A threshold's largest part is the energy to free an atom, which was checked by 24 elements' cohesive energies, without zero-point or spin–orbit terms. In r²SCAN those are a mean of 0.36 eV (6%) off, and the differences between elements 0.51 eV (25%), of which 94% have the right sign. The three thresholds meet the marks that were set beforehand, and those differences miss theirs, of 20%. Neither check has a surface of this sort, so it's unchecked."], "members": [{"member": "fluorinated monoclinic ZrO₂(-111), with 18.0 F per nm²: ZrF₅ from atom 111, with 10 bonds to O and Zr", "note": "ZrF₄ leaves. After a weaker kick it comes back while moving fast sideways, and might then bounce off. Its own record lists doubts.", "r²SCAN": 10.4}, {"member": "fluorinated monoclinic ZrO₂(001), with 7.5 bridging F per nm²: ZrF₂ from atom 88, with 6 bonds to O and Zr", "note": "ZrF₂O leaves. After a weaker kick it comes back while moving fast sideways, and might then bounce off. Its own record lists doubts.", "r²SCAN": 13.4}]}, {"quantity": "the frozen removal energy, in eV", "methods_and_checks": ["In VASP, on few k-points. The energy to take the kicked atoms far away with every atom frozen, theirs and the slab's, as single points on the r²SCAN structure. The slab and the free atoms are each neutral, and each the lowest that a few starting spins led to. The other methods start from r²SCAN's electronic states, and only rVV10 has long-range dispersion. Nothing relaxes, so it's more than a desorption energy. It can't be measured."], "members": [{"member": "fluorinated monoclinic ZrO₂(-111), with 18.0 F per nm²: ZrF₅ from atom 111, with 10 bonds to O and Zr", "note": "Its own record lists doubts.", "r²SCAN": 17.68, "r²SCAN+rVV10": 18.41, "PBEsol": 16.86, "RPBE": 13.73, "HSE06": 17.54}, {"member": "fluorinated monoclinic ZrO₂(001), with 7.5 bridging F per nm²: ZrF₂ from atom 88, with 6 bonds to O and Zr", "note": "Its own record lists doubts.", "r²SCAN": 16.88, "r²SCAN+rVV10": 17.35, "PBEsol": 16.98, "RPBE": 14.48, "HSE06": 16.78}], "agreement": {"margin": 0.1, "all methods": {"on_each_member's_sign": {"agree": 2, "disagree": 0}, "on_each_pair's_order": {"agree": 0, "disagree": 1}}, "r²SCAN+rVV10 against r²SCAN": {"on_each_member's_sign": {"agree": 2, "disagree": 0}, "on_each_pair's_order": {"agree": 1, "disagree": 0}, "mean_difference": 0.6, "mean_absolute_difference_as_percent_of_the_mean_size": 3.5, "mean_absolute_difference_in_changes_between_members_as_percent_of_their_mean_size": 32.5}, "PBEsol against r²SCAN": {"on_each_member's_sign": {"agree": 2, "disagree": 0}, "on_each_pair's_order": {"agree": 0, "disagree": 1}, "mean_difference": -0.36, "mean_absolute_difference_as_percent_of_the_mean_size": 2.7, "mean_absolute_difference_in_changes_between_members_as_percent_of_their_mean_size": 115.0}, "RPBE against r²SCAN": {"on_each_member's_sign": {"agree": 2, "disagree": 0}, "on_each_pair's_order": {"agree": 0, "disagree": 1}, "mean_difference": -3.17, "mean_absolute_difference_as_percent_of_the_mean_size": 18.4, "mean_absolute_difference_in_changes_between_members_as_percent_of_their_mean_size": 193.7}, "HSE06 against r²SCAN": {"on_each_member's_sign": {"agree": 2, "disagree": 0}, "on_each_pair's_order": {"agree": 1, "disagree": 0}, "mean_difference": -0.12, "mean_absolute_difference_as_percent_of_the_mean_size": 0.7, "mean_absolute_difference_in_changes_between_members_as_percent_of_their_mean_size": 5.0}}}]}